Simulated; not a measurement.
{"fragment": "NH", "formula": "HN", "face": "θ-CuAl₂(001)", "about": "Part of a network of reactions for the thermal atomic layer deposition of CuAl2 on itself. The slab was cut from the crystal at rev-vdW-DF2's lattice (a = 6.044, c = 4.870 Å), and is 7.1 Å thick, with its lowest 55% of atoms held and Al outermost. In rev-vdW-DF2 it had the lowest surface energy of 29 endings of 9 low-index faces that aren't polar, each in its smallest cell, at chemical potentials midway between those of the film's equilibria with its two neighbouring solids. In rev-vdW-DF2's tests of this slab with Cl, CO and an adatom, a finer k-mesh than the energies' moved an energy of adsorption by up to 0.07 eV (5.8%), a wider cell (where the site was the same) by 0.02 eV (1.8%), and more held layers by 0.10 eV (8.0%), where the percentages are of those energies' mean size. The film is taken to be this form of the crystal, though it may grow in another, or be amorphous.", "method": "Plane-wave PAW DFT. rev-vdW-DF2 made the structures and vibrations, from starts that learned potentials proposed, and r²SCAN+rVV10, optB88-vdW and RPBE are single points on those structures. optB88-vdW is close kin to rev-vdW-DF2, so their agreement shows little, and RPBE has no dispersion, so it binds large fragments too weakly. A star marks what is adsorbed. Each fragment is alone in its cell on a clean face, where a film that grows is crowded and rough. Energies are electronic, with no zero-point energy unless they say so. The slab is Al64Cu24, with its lowest 48 atoms held, in a cell of 1.46 nm² by 22.5 Å, with a dipole correction. Its k-mesh is 3×3 for structures and 3×3 for energies, which are extrapolated from a Gaussian smearing of 0.2 eV. Each energy had a search for lower electronic states. rev-vdW-DF2's also tested for a magnet, and the other methods have spin only where it found one. Free molecules and solids were relaxed in rev-vdW-DF2 too, in cells and meshes of their own, and each method has one cutoff for them and the slab. Atoms count as bonded within 1.22 times the sum of their covalent radii plus 0.1 Å, and hollows of different stacking aren't told apart. Wavenumbers are with the slab held still, so by the reduced mass the stretch of a bond to one of its atoms is too low, by up to about half where that atom is much the lighter.", "search": "The learned potential PET-MAD relaxed 32 starts, which were made by docking it at random sites. It then tried 16 changes to the lowest. Another learned potential relaxed 48 more starts. DFT relaxed 2 of the proposed structures.", "known_errors": ["Against 9 binding energies of H, O and small molecules on Ru, Rh and Ir, derived from measurements, the mean absolute error was 0.33 eV (29% of the mean size) in rev-vdW-DF2, 0.49 (43%) in r²SCAN+rVV10, 0.33 (29%) in optB88-vdW and 0.29 (25%) in RPBE. In rev-vdW-DF2, all of them were too strong. RPBE's error is mostly that of NH₃ and two alkanes, which it binds too weakly or not at all. In rev-vdW-DF2, 7 differences between them of over 0.2 eV (0.61 on average) were 25% off, and 100% had the right sign. So rev-vdW-DF2 missed our pass mark (0.2 eV and 25%, with differences under 50% off and 85% right in sign). Trends between faces are barely tested. No measured case had a halogen, a precursor or a large ligand, or was on Mo or a compound.", "A random 75 early fragments were searched again, about three times as hard and from another seed. In rev-vdW-DF2 that found a state over 0.1 eV lower (3% of a mean formation energy) in 6 of them, by at most 0.8 eV. The larger ones among them had had about 50 to 65 starts on PET-MAD, where later ones have 112."], "formation_energy_eV": {"reaction": "NH3(g) → NH* + H2(g)", "rev-vdW-DF2": -1.33, "r²SCAN+rVV10": -1.43, "optB88-vdW": -1.46, "RPBE": -0.96, "range": "0.50 eV, 39% of their mean size (0.13 eV without RPBE)", "signs": "agree"}, "in_rev-vdW-DF2": {"bonded": "N to 3 Al", "bonds_to_the_slab_Å": {"N1–Al(s)": [1.93, 1.93, 2.02]}, "own_bonds_Å": {"N1–H2": 1.03}, "bader_charge_e": -1.67, "bader_charges_e": {"N1": -2.02, "H2": 0.36}, "work_function_eV": {"clean": 4.06, "with_it": 3.85}, "largest_move_of_a_slab_atom_Å": 0.54, "wavenumbers_cm-1": "344 433 479 746 751 3369", "poses_and_their_eV_above_it_on_the_structures_mesh": [["N to 3 Al", 0.0], ["N to 2 Al and 1 Cu", 0.94]], "structure_Å": "N1 0.00 0.00 1.09; H2 0.13 0.13 2.10; Al(s) 1.49 -0.60 0.01; Al(s) -1.30 -1.31 0.27; Al(s) -0.60 1.49 0.02"}, "run_times": ["a search for a fragment's poses with the learned potential PET-MAD (90 atoms): 124 s on 16 vCPUs (AMD EPYC).", "relaxations with a learned potential, and not DFT (90 atoms): 4 s on one shared H100.", "rev-vdW-DF2 relaxation of a slab, 3 runs (88 to 90 atoms): 45 to 121 s each on 16 vCPUs (AMD EPYC).", "rev-vdW-DF2 single point on a slab, with a search for lower electronic states, 3 runs (88 to 90 atoms): 23 to 345 s each on 16 vCPUs (AMD EPYC).", "r²SCAN+rVV10 single point on a slab, with a search for lower electronic states, 2 runs (88 to 90 atoms): 96 to 157 s each on 16 vCPUs (AMD EPYC).", "optB88-vdW single point on a slab, with a search for lower electronic states, 2 runs (88 to 90 atoms): 29 to 52 s each on 16 vCPUs (AMD EPYC).", "RPBE single point on a slab, with a search for lower electronic states, 2 runs (88 to 90 atoms): 28 to 55 s each on 16 vCPUs (AMD EPYC).", "rev-vdW-DF2 force constants of an adsorbate by finite differences in the DFT code (90 atoms): 320 s on 16 vCPUs (AMD EPYC)."]}